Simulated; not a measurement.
{"material": "amorphous La₀.₉Sr₀.₁O₁.₄₅ on GaN", "family": "amorphous insulators on GaN and silicon carbide", "design": {"channel": "GaN", "host": "La", "guest": "Sr", "share": 0.1, "nitrogen": 0}, "what": "one periodic stack of partly crystallised La₀.₉Sr₀.₁O₁.₄₅ and GaN(0001), with two interfaces", "formula": "Ga120La36Sr4H18N120O67", "method": "Quenched from the melt with the learned potential PET-MAD, and partly relaxed in r²SCAN with the channel's inner planes held. The barriers use this stack's line-up, HSE06 edges for the channel, and dielectric-dependent PBE0 edges for the vibrating glass. The channel is two mirrored halves, whose backs are capped with hydrogen and face each other across a gap.", "check_against_measurements": {"summary": "Barriers for holes were compared with 18 photoemission values from three groups, mostly of simple oxides on GaN. A change of insulator within one group's values was 0.63 eV off, against 1.03 eV for predicting no change, but among the metal oxides alone it was hardly better than predicting no change. Barriers for electrons failed the same check (1.6 eV off, no better than no change), and oxynitrides, the interface's own dipole and the other properties are unchecked.", "properties": {"barrier for holes": {"bar": "missed, with an error in a change of 0.63 eV, where 0.5 was allowed and predicting no change gives 1.03", "least_change_taken_as_resolved": "0.65 eV"}}, "failed": {"barrier for electrons": "an error in a change of 1.63 eV, against a bar of 0.50 and 1.60 for predicting no change"}}, "known_limit": "Against 12 measured cases on GaN and SiC, ten of this method's conduction edges were within about 0.8 eV, as often high as low. MgO's was about 3 eV too low, and that of an oxide of Al and Ti 1.5 eV too high. So a change in the barrier for electrons between insulators was no better than predicting none.", "caveats": ["By our own rule, a cell is partly crystallised if its cations' strongest Bragg peak is over half a perfect crystal's. Glassy ones have 0.15 to 0.4 of it, and some lie between.", "The hybrid's gaps of these glasses can miss those of real films by about 2 eV either way. Silica's is 9.9 eV against a measured 8.9 (Afanas'ev and Stesmans, 2000), and MgO's barriers on GaN are 2.3 eV for holes and 0.1 for electrons, against a measured 1.2 and 2.8 (Supardan and colleagues, 2019)."], "caution": "Some of these results are doubtful; see the notes after them.", "against_photoemission": "This very pair wasn't compared. In the check's La₂O₃ on GaN, the barrier for holes is 0.97 eV below one group's measured value. This design may miss by another amount.", "quench_ps": 13.8, "partly_crystallised": true, "strongest_bragg_peak_of_the_cations": 0.549, "barriers_ev": {"electrons": 1.807, "holes": -0.251}, "r2scan_gap_at_one_k_point_ev": 1.584, "largest_force_left_ev_angstrom": 0.252, "structure_from_learned_potential": {"lattice_angstrom": [[9.567, 5.524, 0.0], [-9.567, 5.524, 0.0], [0.0, 0.0, 49.267]], "sites_fractional": [["Ga", 0.0037, 0.5133, 0.5691], ["Ga", 0.1701, 0.8317, 0.5615], ["Ga", 0.9987, 0.0019, 0.5612], ["Ga", 0.1633, 0.3382, 0.5714], ["Ga", 0.3383, 0.662, 0.5678], ["Ga", 0.3247, 0.16, 0.5708], ["Ga", 0.4982, 0.4916, 0.5702], ["Ga", 0.6643, 0.8279, 0.5703], ["Ga", 0.4997, 0.9961, 0.5731], ["Ga", 0.6662, 0.3277, 0.5745], ["Ga", 0.8286, 0.6602, 0.5608], ["Ga", 0.8311, 0.1615, 0.5721], ["N", 0.1724, 0.6679, 0.5542], ["N", 0.3353, 0.9995, 0.5563], ["N", 0.1641, 0.1701, 0.5561], ["N", 0.3333, 0.4923, 0.5558], ["N", 0.5027, 0.834, 0.5567], ["N", 0.4982, 0.3233, 0.5581], ["N", 0.6634, 0.6622, 0.5555], ["N", 0.8299, 0.9963, 0.5559], ["N", 0.6652, 0.1623, 0.5585], ["N", 0.8281, 0.4937, 0.5559], ["N", 0.9996, 0.8318, 0.5567], ["N", 0.9954, 0.337, 0.5581], ["Ga", 0.1675, 0.6644, 0.515], ["Ga", 0.3375, 0.0031, 0.5163], ["Ga", 0.1698, 0.1708, 0.516], ["Ga", 0.3333, 0.4983, 0.5167], ["Ga", 0.5001, 0.8345, 0.5172], ["Ga", 0.5012, 0.3324, 0.518], ["Ga", 0.6629, 0.666, 0.5157], ["Ga", 0.8298, 0.0002, 0.516], ["Ga", 0.6663, 0.1663, 0.5184], ["Ga", 0.8318, 0.495, 0.5159], ["Ga", 0.0002, 0.8333, 0.5139], ["Ga", 0.9992, 0.3328, 0.5178], ["N", 0.0, 0.5, 0.5038], ["N", 0.1667, 0.8333, 0.5038], ["N", 0.0, 0.0, 0.5038], ["N", 0.1667, 0.3333, 0.5038], ["N", 0.3333, 0.6667, 0.5038], ["N", 0.3333, 0.1667, 0.5038], ["N", 0.5, 0.5, 0.5038], ["N", 0.6667, 0.8333, 0.5038], ["N", 0.5, 0.0, 0.5038], ["N", 0.6667, 0.3333, 0.5038], ["N", 0.8333, 0.6667, 0.5038], ["N", 0.8333, 0.1667, 0.5038], ["Ga", 0.0, 0.5, 0.4641], ["Ga", 0.1667, 0.8333, 0.4641], ["Ga", 0.0, 0.0, 0.4641], ["Ga", 0.1667, 0.3333, 0.4641], ["Ga", 0.3333, 0.6667, 0.4641], ["Ga", 0.3333, 0.1667, 0.4641], ["Ga", 0.5, 0.5, 0.4641], ["Ga", 0.6667, 0.8333, 0.4641], ["Ga", 0.5, 0.0, 0.4641], ["Ga", 0.6667, 0.3333, 0.4641], ["Ga", 0.8333, 0.6667, 0.4641], ["Ga", 0.8333, 0.1667, 0.4641], ["N", 0.1667, 0.6667, 0.4511], ["N", 0.3333, 1.0, 0.4511], ["N", 0.1667, 0.1667, 0.4511], ["N", 0.3333, 0.5, 0.4511], ["N", 0.5, 0.8333, 0.4511], ["N", 0.5, 0.3333, 0.4511], ["N", 0.6667, 0.6667, 0.4511], ["N", 0.8333, 1.0, 0.4511], ["N", 0.6667, 0.1667, 0.4511], ["N", 0.8333, 0.5, 0.4511], ["N", 0.0, 0.8333, 0.4511], ["N", 1.0, 0.3333, 0.4511], ["Ga", 0.1667, 0.6667, 0.4114], ["Ga", 0.3333, 1.0, 0.4114], ["Ga", 0.1667, 0.1667, 0.4114], ["Ga", 0.3333, 0.5, 0.4114], ["Ga", 0.5, 0.8333, 0.4114], ["Ga", 0.5, 0.3333, 0.4114], ["Ga", 0.6667, 0.6667, 0.4114], ["Ga", 0.8333, 1.0, 0.4114], ["Ga", 0.6667, 0.1667, 0.4114], ["Ga", 0.8333, 0.5, 0.4114], ["Ga", 0.0, 0.8333, 0.4114], ["Ga", 1.0, 0.3333, 0.4114], ["N", 0.0, 0.5, 0.3984], ["N", 0.1667, 0.8333, 0.3984], ["N", 0.0, 0.0, 0.3984], ["N", 0.1667, 0.3333, 0.3984], ["N", 0.3333, 0.6667, 0.3984], ["N", 0.3333, 0.1667, 0.3984], ["N", 0.5, 0.5, 0.3984], ["N", 0.6667, 0.8333, 0.3984], ["N", 0.5, 0.0, 0.3984], ["N", 0.6667, 0.3333, 0.3984], ["N", 0.8333, 0.6667, 0.3984], ["N", 0.8333, 0.1667, 0.3984], ["Ga", 0.0, 0.5, 0.3586], ["Ga", 0.1667, 0.8333, 0.3586], ["Ga", 0.0, 0.0, 0.3586], ["Ga", 0.1667, 0.3333, 0.3586], ["Ga", 0.3333, 0.6667, 0.3586], ["Ga", 0.3333, 0.1667, 0.3586], ["Ga", 0.5, 0.5, 0.3586], ["Ga", 0.6667, 0.8333, 0.3586], ["Ga", 0.5, 0.0, 0.3586], ["Ga", 0.6667, 0.3333, 0.3586], ["Ga", 0.8333, 0.6667, 0.3586], ["Ga", 0.8333, 0.1667, 0.3586], ["N", 0.1667, 0.6667, 0.3456], ["N", 0.3333, 1.0, 0.3456], ["N", 0.1667, 0.1667, 0.3456], ["N", 0.3333, 0.5, 0.3456], ["N", 0.5, 0.8333, 0.3456], ["N", 0.5, 0.3333, 0.3456], ["N", 0.6667, 0.6667, 0.3456], ["N", 0.8333, 1.0, 0.3456], ["N", 0.6667, 0.1667, 0.3456], ["N", 0.8333, 0.5, 0.3456], ["N", 0.0, 0.8333, 0.3456], ["N", 1.0, 0.3333, 0.3456], ["H", 0.3333, 1.0, 0.3249], ["H", 0.1667, 0.1667, 0.3249], ["H", 0.3333, 0.5, 0.3249], ["H", 0.5, 0.8333, 0.3249], ["H", 0.6667, 0.6667, 0.3249], ["H", 0.6667, 0.1667, 0.3249], ["H", 0.8333, 0.5, 0.3249], ["H", 0.0, 0.8333, 0.3249], ["H", 1.0, 0.3333, 0.3249], ["Ga", 0.0021, 0.5007, 0.998], ["Ga", 0.1818, 0.8347, 0.0027], ["Ga", 0.0087, 0.0051, 0.9994], ["Ga", 0.1671, 0.3406, 0.0071], ["Ga", 0.3304, 0.6848, 0.0016], ["Ga", 0.3389, 0.1757, 0.0096], ["Ga", 0.5064, 0.5065, 0.9978], ["Ga", 0.6706, 0.8337, 0.9988], ["Ga", 0.4864, 0.9844, 0.003], ["Ga", 0.6667, 0.3293, 0.9975], ["Ga", 0.841, 0.6708, 0.9966], ["Ga", 0.8328, 0.1603, 0.9964], ["N", 0.1601, 0.6618, 0.0156], ["N", 0.335, 0.0079, 0.0156], ["N", 0.1714, 0.1752, 0.0147], ["N", 0.336, 0.5111, 0.0107], ["N", 0.5057, 0.8313, 0.0149], ["N", 0.5064, 0.3411, 0.0133], ["N", 0.6736, 0.6685, 0.012], ["N", 0.8387, 0.0003, 0.0122], ["N", 0.6612, 0.1573, 0.0109], ["N", 0.8335, 0.4982, 0.0109], ["N", 0.0105, 0.8366, 0.0116], ["N", 0.9949, 0.33, 0.0124], ["Ga", 0.165, 0.6648, 0.0542], ["Ga", 0.3334, 0.999, 0.0553], ["Ga", 0.1645, 0.1657, 0.055], ["Ga", 0.3364, 0.5035, 0.0529], ["Ga", 0.5019, 0.8328, 0.0539], ["Ga", 0.5048, 0.3378, 0.0536], ["Ga", 0.669, 0.668, 0.0518], ["Ga", 0.8332, 0.0002, 0.0519], ["Ga", 0.667, 0.1663, 0.0518], ["Ga", 0.8338, 0.5008, 0.0513], ["Ga", 1.0, 0.8326, 0.0521], ["Ga", 0.9963, 0.3329, 0.0529], ["N", 0.0, 0.5, 0.0657], ["N", 0.1667, 0.8333, 0.0657], ["N", 0.0, 0.0, 0.0657], ["N", 0.1667, 0.3333, 0.0657], ["N", 0.3333, 0.6667, 0.0657], ["N", 0.3333, 0.1667, 0.0657], ["N", 0.5, 0.5, 0.0657], ["N", 0.6667, 0.8333, 0.0657], ["N", 0.5, 0.0, 0.0657], ["N", 0.6667, 0.3333, 0.0657], ["N", 0.8333, 0.6667, 0.0657], ["N", 0.8333, 0.1667, 0.0657], ["Ga", 0.0, 0.5, 0.1054], ["Ga", 0.1667, 0.8333, 0.1054], ["Ga", 0.0, 0.0, 0.1054], ["Ga", 0.1667, 0.3333, 0.1054], ["Ga", 0.3333, 0.6667, 0.1054], ["Ga", 0.3333, 0.1667, 0.1054], ["Ga", 0.5, 0.5, 0.1054], ["Ga", 0.6667, 0.8333, 0.1054], ["Ga", 0.5, 0.0, 0.1054], ["Ga", 0.6667, 0.3333, 0.1054], ["Ga", 0.8333, 0.6667, 0.1054], ["Ga", 0.8333, 0.1667, 0.1054], ["N", 0.1667, 0.6667, 0.1184], ["N", 0.3333, 1.0, 0.1184], ["N", 0.1667, 0.1667, 0.1184], ["N", 0.3333, 0.5, 0.1184], ["N", 0.5, 0.8333, 0.1184], ["N", 0.5, 0.3333, 0.1184], ["N", 0.6667, 0.6667, 0.1184], ["N", 0.8333, 1.0, 0.1184], ["N", 0.6667, 0.1667, 0.1184], ["N", 0.8333, 0.5, 0.1184], ["N", 0.0, 0.8333, 0.1184], ["N", 1.0, 0.3333, 0.1184], ["Ga", 0.1667, 0.6667, 0.1581], ["Ga", 0.3333, 1.0, 0.1581], ["Ga", 0.1667, 0.1667, 0.1581], ["Ga", 0.3333, 0.5, 0.1581], ["Ga", 0.5, 0.8333, 0.1581], ["Ga", 0.5, 0.3333, 0.1581], ["Ga", 0.6667, 0.6667, 0.1581], ["Ga", 0.8333, 1.0, 0.1581], ["Ga", 0.6667, 0.1667, 0.1581], ["Ga", 0.8333, 0.5, 0.1581], ["Ga", 0.0, 0.8333, 0.1581], ["Ga", 1.0, 0.3333, 0.1581], ["N", 0.0, 0.5, 0.1711], ["N", 0.1667, 0.8333, 0.1711], ["N", 0.0, 0.0, 0.1711], ["N", 0.1667, 0.3333, 0.1711], ["N", 0.3333, 0.6667, 0.1711], ["N", 0.3333, 0.1667, 0.1711], ["N", 0.5, 0.5, 0.1711], ["N", 0.6667, 0.8333, 0.1711], ["N", 0.5, 0.0, 0.1711], ["N", 0.6667, 0.3333, 0.1711], ["N", 0.8333, 0.6667, 0.1711], ["N", 0.8333, 0.1667, 0.1711], ["Ga", 0.0, 0.5, 0.2109], ["Ga", 0.1667, 0.8333, 0.2109], ["Ga", 0.0, 0.0, 0.2109], ["Ga", 0.1667, 0.3333, 0.2109], ["Ga", 0.3333, 0.6667, 0.2109], ["Ga", 0.3333, 0.1667, 0.2109], ["Ga", 0.5, 0.5, 0.2109], ["Ga", 0.6667, 0.8333, 0.2109], ["Ga", 0.5, 0.0, 0.2109], ["Ga", 0.6667, 0.3333, 0.2109], ["Ga", 0.8333, 0.6667, 0.2109], ["Ga", 0.8333, 0.1667, 0.2109], ["N", 0.1667, 0.6667, 0.2239], ["N", 0.3333, 1.0, 0.2239], ["N", 0.1667, 0.1667, 0.2239], ["N", 0.3333, 0.5, 0.2239], ["N", 0.5, 0.8333, 0.2239], ["N", 0.5, 0.3333, 0.2239], ["N", 0.6667, 0.6667, 0.2239], ["N", 0.8333, 1.0, 0.2239], ["N", 0.6667, 0.1667, 0.2239], ["N", 0.8333, 0.5, 0.2239], ["N", 0.0, 0.8333, 0.2239], ["N", 1.0, 0.3333, 0.2239], ["H", 0.3333, 1.0, 0.2446], ["H", 0.1667, 0.1667, 0.2446], ["H", 0.3333, 0.5, 0.2446], ["H", 0.5, 0.8333, 0.2446], ["H", 0.6667, 0.6667, 0.2446], ["H", 0.6667, 0.1667, 0.2446], ["H", 0.8333, 0.5, 0.2446], ["H", 0.0, 0.8333, 0.2446], ["H", 1.0, 0.3333, 0.2446], ["O", 0.0582, 0.5262, 0.9628], ["Sr", 0.8571, 0.1309, 0.7695], ["La", 0.7188, 0.4938, 0.8139], ["O", 0.9996, 0.3519, 0.7401], ["O", 0.1004, 0.2347, 0.7884], ["O", 0.8798, 0.9407, 0.752], ["La", 0.1192, 0.7431, 0.8083], ["O", 0.9974, 0.3406, 0.8681], ["La", 0.4756, 0.6593, 0.9313], ["O", 0.2834, 0.25, 0.6542], ["O", 0.7092, 0.4773, 0.7456], ["O", 0.5271, 0.8744, 0.9131], ["O", 0.1953, 0.6403, 0.8428], ["La", 0.6516, 0.9376, 0.64], ["O", 0.6271, 0.6469, 0.8132], ["O", 0.2595, 0.5794, 0.9079], ["O", 0.0187, 0.5835, 0.6034], ["La", 0.0595, 0.124, 0.6353], ["O", 0.7114, 0.7143, 0.7148], ["O", 0.0545, 0.0443, 0.9643], ["O", 0.3825, 0.8453, 0.8021], ["O", 0.2855, 0.4287, 0.7068], ["O", 0.645, 0.3082, 0.9611], ["La", 0.7115, 0.7056, 0.7636], ["La", 0.6801, 0.4895, 0.9315], ["O", 0.5311, 0.2888, 0.6955], ["O", 0.868, 0.9119, 0.6528], ["O", 0.8025, 0.1542, 0.8195], ["O", 0.6993, 0.4743, 0.8619], ["O", 0.0928, 0.9941, 0.7078], ["La", 0.2359, 0.4179, 0.7563], ["O", 0.5242, 0.2668, 0.8032], ["Sr", 0.5024, 0.236, 0.8772], ["La", 0.3657, 0.7998, 0.8772], ["Sr", 0.5275, 0.2216, 0.7479], ["O", 0.8626, 0.6907, 0.9593], ["O", 0.9209, 0.4894, 0.8168], ["La", 0.9365, 0.3713, 0.6281], ["O", 0.6502, 0.9178, 0.6875], ["La", 0.0857, 0.7325, 0.9342], ["La", 0.1864, 0.8369, 0.7], ["O", 0.6899, 0.6928, 0.9129], ["O", 0.3376, 0.9975, 0.7295], ["O", 0.2664, 0.1086, 0.6056], ["La", 0.7103, 0.5133, 0.6992], ["O", 0.7494, 0.2082, 0.9063], ["La", 0.3022, 0.2228, 0.7016], ["La", 0.5606, 0.0765, 0.8113], ["La", 0.5885, 0.0753, 0.9377], ["O", 0.1815, 0.983, 0.8041], ["La", 0.968, 0.5568, 0.8678], ["O", 0.2952, 0.9564, 0.6589], ["O", 0.5193, 0.4917, 0.6066], ["O", 0.146, 0.7756, 0.8888], ["La", 0.4359, 0.1657, 0.6375], ["O", 0.5419, 0.0374, 0.8582], ["O", 0.6934, 0.3309, 0.6114], ["O", 0.6512, 0.8375, 0.9622], ["O", 0.572, 0.5679, 0.6655], ["La", 0.4064, 0.647, 0.8149], ["O", 0.8439, 0.1392, 0.6087], ["O", 0.9126, 0.5349, 0.9146], ["O", 0.8594, 0.9418, 0.8788], ["O", 0.6019, 0.054, 0.765], ["O", 0.6822, 0.8127, 0.6062], ["La", 0.0457, 0.3729, 0.8196], ["O", 0.1114, 0.2446, 0.9142], ["La", 0.2552, 0.7567, 0.631], ["O", 0.9577, 0.582, 0.7062], ["O", 0.89, 0.6791, 0.783], ["La", 0.9776, 0.3497, 0.9275], ["La", 0.3635, 0.4962, 0.6357], ["O", 0.3301, 0.8386, 0.9769], ["La", 0.0858, 0.4477, 0.6957], ["O", 0.0661, 0.9324, 0.9176], ["La", 0.389, 0.8356, 0.754], ["La", 0.2626, 0.4062, 0.8793], ["La", 0.7876, 0.1109, 0.8677], ["La", 0.2893, 0.2208, 0.8127], ["O", 0.4086, 0.1025, 0.9192], ["O", 0.9429, 0.74, 0.8474], ["O", 0.4321, 0.7316, 0.6532], ["La", 0.2565, 0.1767, 0.9328], ["O", 0.3004, 0.2321, 0.7513], ["O", 0.8356, 0.1649, 0.9593], ["O", 0.2827, 0.6949, 0.7126], ["O", 0.1444, 0.3338, 0.6085], ["Sr", 0.7367, 0.6638, 0.6305], ["La", 0.8608, 0.9183, 0.933], ["La", 0.7013, 0.7003, 0.8643], ["O", 0.1747, 0.551, 0.7847], ["O", 0.1138, 0.5518, 0.6543], ["La", 0.0806, 0.9452, 0.871], ["O", 0.9823, 0.2458, 0.6635], ["O", 0.4777, 0.9823, 0.6102], ["La", 0.4865, 0.6846, 0.6973], ["O", 0.3273, 0.6395, 0.6037], ["O", 0.2667, 0.1732, 0.8595], ["O", 0.4312, 0.3891, 0.9064], ["O", 0.4675, 0.6571, 0.7605], ["La", 0.8589, 0.9469, 0.701], ["O", 0.2813, 0.4175, 0.8299], ["La", 0.9586, 0.5494, 0.7537], ["O", 0.4791, 0.6766, 0.8618], ["O", 0.4995, 0.4951, 0.9613], ["O", 0.1409, 0.777, 0.757], ["La", 0.1173, 0.9863, 0.7585]]}, "structure_after_r2scan": {"lattice_angstrom": [[9.567, 5.524, 0.0], [-9.567, 5.524, 0.0], [0.0, 0.0, 49.267]], "sites_fractional": [["Ga", 0.0074, 0.5258, 0.5675], ["Ga", 0.1549, 0.8162, 0.568], ["Ga", 0.9992, 0.0037, 0.5616], ["Ga", 0.1647, 0.3395, 0.5716], ["Ga", 0.3362, 0.6622, 0.5681], ["Ga", 0.3216, 0.155, 0.5718], ["Ga", 0.5, 0.4898, 0.571], ["Ga", 0.6641, 0.8271, 0.5702], ["Ga", 0.4957, 0.9951, 0.5731], ["Ga", 0.6684, 0.3285, 0.5742], ["Ga", 0.8354, 0.6639, 0.5631], ["Ga", 0.8293, 0.1615, 0.5718], ["N", 0.1766, 0.6686, 0.5526], ["N", 0.3244, 0.9891, 0.5579], ["N", 0.1646, 0.1718, 0.5561], ["N", 0.336, 0.4937, 0.5563], ["N", 0.5022, 0.8335, 0.5569], ["N", 0.4972, 0.3202, 0.5584], ["N", 0.666, 0.6609, 0.5562], ["N", 0.8297, 0.9974, 0.5558], ["N", 0.6634, 0.1615, 0.5582], ["N", 0.8281, 0.4949, 0.5555], ["N", 0.9988, 0.8359, 0.5551], ["N", 0.9958, 0.3417, 0.5589], ["Ga", 0.1686, 0.6667, 0.5149], ["Ga", 0.3336, 0.999, 0.518], ["Ga", 0.1698, 0.1706, 0.5164], ["Ga", 0.3338, 0.499, 0.5173], ["Ga", 0.4997, 0.8344, 0.5176], ["Ga", 0.5004, 0.3313, 0.5185], ["Ga", 0.6642, 0.6657, 0.5165], ["Ga", 0.8303, 1.0, 0.5162], ["Ga", 0.6655, 0.1659, 0.5185], ["Ga", 0.8315, 0.4962, 0.5161], ["Ga", 0.0012, 0.8335, 0.5147], ["Ga", 0.9995, 0.3344, 0.5183], ["N", 0.0, 0.5, 0.5038], ["N", 0.1667, 0.8333, 0.5038], ["N", 0.0, 0.0, 0.5038], ["N", 0.1667, 0.3333, 0.5038], ["N", 0.3333, 0.6667, 0.5038], ["N", 0.3333, 0.1667, 0.5038], ["N", 0.5, 0.5, 0.5038], ["N", 0.6667, 0.8333, 0.5038], ["N", 0.5, 0.0, 0.5038], ["N", 0.6667, 0.3333, 0.5038], ["N", 0.8333, 0.6667, 0.5038], ["N", 0.8333, 0.1667, 0.5038], ["Ga", 0.0, 0.5, 0.4641], ["Ga", 0.1667, 0.8333, 0.4641], ["Ga", 0.0, 0.0, 0.4641], ["Ga", 0.1667, 0.3333, 0.4641], ["Ga", 0.3333, 0.6667, 0.4641], ["Ga", 0.3333, 0.1667, 0.4641], ["Ga", 0.5, 0.5, 0.4641], ["Ga", 0.6667, 0.8333, 0.4641], ["Ga", 0.5, 0.0, 0.4641], ["Ga", 0.6667, 0.3333, 0.4641], ["Ga", 0.8333, 0.6667, 0.4641], ["Ga", 0.8333, 0.1667, 0.4641], ["N", 0.1667, 0.6667, 0.4511], ["N", 0.3333, 1.0, 0.4511], ["N", 0.1667, 0.1667, 0.4511], ["N", 0.3333, 0.5, 0.4511], ["N", 0.5, 0.8333, 0.4511], ["N", 0.5, 0.3333, 0.4511], ["N", 0.6667, 0.6667, 0.4511], ["N", 0.8333, 1.0, 0.4511], ["N", 0.6667, 0.1667, 0.4511], ["N", 0.8333, 0.5, 0.4511], ["N", 0.0, 0.8333, 0.4511], ["N", 1.0, 0.3333, 0.4511], ["Ga", 0.1667, 0.6667, 0.4114], ["Ga", 0.3333, 1.0, 0.4114], ["Ga", 0.1667, 0.1667, 0.4114], ["Ga", 0.3333, 0.5, 0.4114], ["Ga", 0.5, 0.8333, 0.4114], ["Ga", 0.5, 0.3333, 0.4114], ["Ga", 0.6667, 0.6667, 0.4114], ["Ga", 0.8333, 1.0, 0.4114], ["Ga", 0.6667, 0.1667, 0.4114], ["Ga", 0.8333, 0.5, 0.4114], ["Ga", 0.0, 0.8333, 0.4114], ["Ga", 1.0, 0.3333, 0.4114], ["N", 0.0, 0.5, 0.3984], ["N", 0.1667, 0.8333, 0.3984], ["N", 0.0, 0.0, 0.3984], ["N", 0.1667, 0.3333, 0.3984], ["N", 0.3333, 0.6667, 0.3984], ["N", 0.3333, 0.1667, 0.3984], ["N", 0.5, 0.5, 0.3984], ["N", 0.6667, 0.8333, 0.3984], ["N", 0.5, 0.0, 0.3984], ["N", 0.6667, 0.3333, 0.3984], ["N", 0.8333, 0.6667, 0.3984], ["N", 0.8333, 0.1667, 0.3984], ["Ga", 0.0, 0.5, 0.3586], ["Ga", 0.1667, 0.8333, 0.3586], ["Ga", 0.0, 0.0, 0.3586], ["Ga", 0.1667, 0.3333, 0.3586], ["Ga", 0.3333, 0.6667, 0.3586], ["Ga", 0.3333, 0.1667, 0.3586], ["Ga", 0.5, 0.5, 0.3586], ["Ga", 0.6667, 0.8333, 0.3586], ["Ga", 0.5, 0.0, 0.3586], ["Ga", 0.6667, 0.3333, 0.3586], ["Ga", 0.8333, 0.6667, 0.3586], ["Ga", 0.8333, 0.1667, 0.3586], ["N", 0.1667, 0.6667, 0.3456], ["N", 0.3333, 1.0, 0.3456], ["N", 0.1667, 0.1667, 0.3456], ["N", 0.3333, 0.5, 0.3456], ["N", 0.5, 0.8333, 0.3456], ["N", 0.5, 0.3333, 0.3456], ["N", 0.6667, 0.6667, 0.3456], ["N", 0.8333, 1.0, 0.3456], ["N", 0.6667, 0.1667, 0.3456], ["N", 0.8333, 0.5, 0.3456], ["N", 0.0, 0.8333, 0.3456], ["N", 1.0, 0.3333, 0.3456], ["H", 0.3333, 1.0, 0.3249], ["H", 0.1667, 0.1667, 0.3249], ["H", 0.3333, 0.5, 0.3249], ["H", 0.5, 0.8333, 0.3249], ["H", 0.6667, 0.6667, 0.3249], ["H", 0.6667, 0.1667, 0.3249], ["H", 0.8333, 0.5, 0.3249], ["H", 0.0, 0.8333, 0.3249], ["H", 1.0, 0.3333, 0.3249], ["Ga", 0.003, 0.5014, 0.9985], ["Ga", 0.1823, 0.8351, 0.0026], ["Ga", 0.013, 0.0151, 0.9991], ["Ga", 0.1591, 0.3252, 0.0024], ["Ga", 0.3262, 0.6793, 0.0009], ["Ga", 0.3392, 0.1746, 0.0093], ["Ga", 0.4998, 0.5038, 0.9971], ["Ga", 0.6688, 0.8322, 0.9986], ["Ga", 0.4852, 0.9815, 0.0018], ["Ga", 0.6688, 0.3342, 0.9975], ["Ga", 0.84, 0.6711, 0.9971], ["Ga", 0.831, 0.1601, 0.9949], ["N", 0.1606, 0.6636, 0.016], ["N", 0.3365, 0.0078, 0.0156], ["N", 0.1746, 0.1737, 0.0168], ["N", 0.327, 0.5029, 0.0104], ["N", 0.5019, 0.828, 0.0146], ["N", 0.5061, 0.3413, 0.0131], ["N", 0.6695, 0.6653, 0.0119], ["N", 0.8374, 0.0006, 0.0119], ["N", 0.6599, 0.1577, 0.0103], ["N", 0.8356, 0.5006, 0.0118], ["N", 0.012, 0.8422, 0.0108], ["N", 0.994, 0.3276, 0.0118], ["Ga", 0.1654, 0.665, 0.0541], ["Ga", 0.3337, 0.9995, 0.0549], ["Ga", 0.1653, 0.1667, 0.0553], ["Ga", 0.3334, 0.5012, 0.0517], ["Ga", 0.5012, 0.8323, 0.0534], ["Ga", 0.5044, 0.3378, 0.0531], ["Ga", 0.6678, 0.667, 0.0514], ["Ga", 0.8332, 0.0005, 0.0514], ["Ga", 0.6667, 0.1658, 0.051], ["Ga", 0.8342, 0.501, 0.0513], ["Ga", 0.0006, 0.8341, 0.0515], ["Ga", 0.9975, 0.3324, 0.0519], ["N", 0.0, 0.5, 0.0657], ["N", 0.1667, 0.8333, 0.0657], ["N", 0.0, 0.0, 0.0657], ["N", 0.1667, 0.3333, 0.0657], ["N", 0.3333, 0.6667, 0.0657], ["N", 0.3333, 0.1667, 0.0657], ["N", 0.5, 0.5, 0.0657], ["N", 0.6667, 0.8333, 0.0657], ["N", 0.5, 0.0, 0.0657], ["N", 0.6667, 0.3333, 0.0657], ["N", 0.8333, 0.6667, 0.0657], ["N", 0.8333, 0.1667, 0.0657], ["Ga", 0.0, 0.5, 0.1054], ["Ga", 0.1667, 0.8333, 0.1054], ["Ga", 0.0, 0.0, 0.1054], ["Ga", 0.1667, 0.3333, 0.1054], ["Ga", 0.3333, 0.6667, 0.1054], ["Ga", 0.3333, 0.1667, 0.1054], ["Ga", 0.5, 0.5, 0.1054], ["Ga", 0.6667, 0.8333, 0.1054], ["Ga", 0.5, 0.0, 0.1054], ["Ga", 0.6667, 0.3333, 0.1054], ["Ga", 0.8333, 0.6667, 0.1054], ["Ga", 0.8333, 0.1667, 0.1054], ["N", 0.1667, 0.6667, 0.1184], ["N", 0.3333, 1.0, 0.1184], ["N", 0.1667, 0.1667, 0.1184], ["N", 0.3333, 0.5, 0.1184], ["N", 0.5, 0.8333, 0.1184], ["N", 0.5, 0.3333, 0.1184], ["N", 0.6667, 0.6667, 0.1184], ["N", 0.8333, 1.0, 0.1184], ["N", 0.6667, 0.1667, 0.1184], ["N", 0.8333, 0.5, 0.1184], ["N", 0.0, 0.8333, 0.1184], ["N", 1.0, 0.3333, 0.1184], ["Ga", 0.1667, 0.6667, 0.1581], ["Ga", 0.3333, 1.0, 0.1581], ["Ga", 0.1667, 0.1667, 0.1581], ["Ga", 0.3333, 0.5, 0.1581], ["Ga", 0.5, 0.8333, 0.1581], ["Ga", 0.5, 0.3333, 0.1581], ["Ga", 0.6667, 0.6667, 0.1581], ["Ga", 0.8333, 1.0, 0.1581], ["Ga", 0.6667, 0.1667, 0.1581], ["Ga", 0.8333, 0.5, 0.1581], ["Ga", 0.0, 0.8333, 0.1581], ["Ga", 1.0, 0.3333, 0.1581], ["N", 0.0, 0.5, 0.1711], ["N", 0.1667, 0.8333, 0.1711], ["N", 0.0, 0.0, 0.1711], ["N", 0.1667, 0.3333, 0.1711], ["N", 0.3333, 0.6667, 0.1711], ["N", 0.3333, 0.1667, 0.1711], ["N", 0.5, 0.5, 0.1711], ["N", 0.6667, 0.8333, 0.1711], ["N", 0.5, 0.0, 0.1711], ["N", 0.6667, 0.3333, 0.1711], ["N", 0.8333, 0.6667, 0.1711], ["N", 0.8333, 0.1667, 0.1711], ["Ga", 0.0, 0.5, 0.2109], ["Ga", 0.1667, 0.8333, 0.2109], ["Ga", 0.0, 0.0, 0.2109], ["Ga", 0.1667, 0.3333, 0.2109], ["Ga", 0.3333, 0.6667, 0.2109], ["Ga", 0.3333, 0.1667, 0.2109], ["Ga", 0.5, 0.5, 0.2109], ["Ga", 0.6667, 0.8333, 0.2109], ["Ga", 0.5, 0.0, 0.2109], ["Ga", 0.6667, 0.3333, 0.2109], ["Ga", 0.8333, 0.6667, 0.2109], ["Ga", 0.8333, 0.1667, 0.2109], ["N", 0.1667, 0.6667, 0.2239], ["N", 0.3333, 1.0, 0.2239], ["N", 0.1667, 0.1667, 0.2239], ["N", 0.3333, 0.5, 0.2239], ["N", 0.5, 0.8333, 0.2239], ["N", 0.5, 0.3333, 0.2239], ["N", 0.6667, 0.6667, 0.2239], ["N", 0.8333, 1.0, 0.2239], ["N", 0.6667, 0.1667, 0.2239], ["N", 0.8333, 0.5, 0.2239], ["N", 0.0, 0.8333, 0.2239], ["N", 1.0, 0.3333, 0.2239], ["H", 0.3333, 1.0, 0.2446], ["H", 0.1667, 0.1667, 0.2446], ["H", 0.3333, 0.5, 0.2446], ["H", 0.5, 0.8333, 0.2446], ["H", 0.6667, 0.6667, 0.2446], ["H", 0.6667, 0.1667, 0.2446], ["H", 0.8333, 0.5, 0.2446], ["H", 0.0, 0.8333, 0.2446], ["H", 1.0, 0.3333, 0.2446], ["O", 0.0659, 0.5354, 0.964], ["Sr", 0.8525, 0.1568, 0.7675], ["La", 0.7179, 0.5215, 0.8145], ["O", 0.9981, 0.3819, 0.7382], ["O", 0.0934, 0.2589, 0.7862], ["O", 0.875, 0.9651, 0.7504], ["La", 0.1171, 0.7755, 0.8087], ["O", 0.0, 0.3684, 0.8674], ["La", 0.4787, 0.6757, 0.9289], ["O", 0.2889, 0.2695, 0.654], ["O", 0.7043, 0.4965, 0.7439], ["O", 0.5331, 0.9006, 0.9137], ["O", 0.1987, 0.6681, 0.8439], ["La", 0.6576, 0.9511, 0.6388], ["O", 0.6309, 0.6789, 0.814], ["O", 0.2555, 0.6064, 0.9089], ["O", 0.0345, 0.6744, 0.5948], ["La", 0.0709, 0.1269, 0.6358], ["O", 0.7041, 0.733, 0.7146], ["O", 0.0738, 0.1225, 0.9683], ["O", 0.3816, 0.8721, 0.8029], ["O", 0.2814, 0.4543, 0.7051], ["O", 0.6566, 0.3338, 0.9613], ["La", 0.7079, 0.7306, 0.7631], ["La", 0.6957, 0.5156, 0.9301], ["O", 0.5339, 0.3046, 0.6875], ["O", 0.8725, 0.9205, 0.652], ["O", 0.8006, 0.1802, 0.8192], ["O", 0.7066, 0.5123, 0.8638], ["O", 0.097, 0.0326, 0.7056], ["La", 0.234, 0.4476, 0.7552], ["O", 0.5237, 0.2947, 0.8042], ["Sr", 0.5047, 0.2718, 0.8761], ["La", 0.3713, 0.831, 0.8771], ["Sr", 0.5253, 0.2468, 0.7496], ["O", 0.863, 0.6932, 0.9606], ["O", 0.9213, 0.5226, 0.8193], ["La", 0.9495, 0.372, 0.6261], ["O", 0.6529, 0.9433, 0.6856], ["La", 0.0944, 0.7582, 0.9348], ["La", 0.1831, 0.864, 0.7006], ["O", 0.7021, 0.7199, 0.9136], ["O", 0.3364, 0.0327, 0.7292], ["O", 0.2615, 0.1105, 0.6066], ["La", 0.7092, 0.5336, 0.6983], ["O", 0.7536, 0.2452, 0.9061], ["La", 0.3096, 0.2512, 0.7016], ["La", 0.5585, 0.1017, 0.8117], ["La", 0.5912, 0.1072, 0.9359], ["O", 0.1864, 0.0143, 0.8021], ["La", 0.9759, 0.5921, 0.8682], ["O", 0.2967, 0.9783, 0.6594], ["O", 0.5189, 0.4882, 0.6074], ["O", 0.1579, 0.8147, 0.8906], ["La", 0.4464, 0.1907, 0.6402], ["O", 0.5463, 0.0698, 0.8591], ["O", 0.7134, 0.3462, 0.6103], ["O", 0.6493, 0.8396, 0.9627], ["O", 0.5714, 0.5901, 0.665], ["La", 0.4095, 0.6761, 0.815], ["O", 0.8439, 0.1377, 0.6081], ["O", 0.9229, 0.5613, 0.9154], ["O", 0.8638, 0.9777, 0.8822], ["O", 0.5965, 0.0802, 0.7655], ["O", 0.6743, 0.8096, 0.6061], ["La", 0.0406, 0.4001, 0.818], ["O", 0.1182, 0.2744, 0.9135], ["La", 0.2621, 0.7832, 0.6318], ["O", 0.9574, 0.6129, 0.705], ["O", 0.8831, 0.6999, 0.7834], ["La", 0.984, 0.3753, 0.9269], ["La", 0.3666, 0.5104, 0.6359], ["O", 0.3276, 0.8407, 0.9764], ["La", 0.0818, 0.4742, 0.6941], ["O", 0.0613, 0.9519, 0.9232], ["La", 0.3817, 0.8601, 0.7548], ["La", 0.2597, 0.4405, 0.877], ["La", 0.7918, 0.1429, 0.8675], ["La", 0.286, 0.2478, 0.8119], ["O", 0.4206, 0.1546, 0.9197], ["O", 0.956, 0.7844, 0.8496], ["O", 0.4281, 0.7465, 0.6526], ["La", 0.2843, 0.2453, 0.9346], ["O", 0.3066, 0.268, 0.7514], ["O", 0.8283, 0.1679, 0.9581], ["O", 0.2781, 0.7191, 0.7123], ["O", 0.1453, 0.3334, 0.6084], ["Sr", 0.7416, 0.6706, 0.6303], ["La", 0.8596, 0.9537, 0.9325], ["La", 0.7087, 0.7336, 0.8647], ["O", 0.1638, 0.5818, 0.7832], ["O", 0.097, 0.5684, 0.651], ["La", 0.0891, 0.9833, 0.8758], ["O", 0.9834, 0.2639, 0.6614], ["O", 0.4831, 0.9905, 0.6103], ["La", 0.4841, 0.7091, 0.6969], ["O", 0.3011, 0.6365, 0.6036], ["O", 0.2689, 0.2054, 0.8593], ["O", 0.4344, 0.4351, 0.9056], ["O", 0.463, 0.6838, 0.7615], ["La", 0.8574, 0.9634, 0.7002], ["O", 0.2762, 0.4452, 0.8276], ["La", 0.9589, 0.5772, 0.7528], ["O", 0.4778, 0.698, 0.8635], ["O", 0.4718, 0.4826, 0.9609], ["O", 0.1361, 0.8097, 0.7557], ["La", 0.117, 0.0206, 0.7575]]}, "definitions": "The barrier for holes is the channel's valence edge less the insulator's, and that for electrons is the insulator's conduction edge less the channel's. By our own rule, the glass's valence edge passes over one filled level for every 20 anions, which in oxides usually puts it 0.2 to 0.7 eV under the highest, and with nitrogen can put it further. Its conduction edge passes over up to as many empty levels that are spread over fewer than ten atoms.", "notes_on_the_results": {"caveats": ["Half or more of this design's stacks partly crystallised, so its mean barriers aren't those of a wholly amorphous insulator."]}, "run_times": ["r²SCAN and HSE06 on the channel's crystal (4 atoms): 11 s on 16 vCPUs (Intel Xeon).", "melt, quench and vibrations of the glass with PET-MAD, 6 runs (93 atoms): 1,514 to 1,642 s each on 4 vCPUs (AMD EPYC).", "r²SCAN relaxation of the glass in the DFT code, 6 runs (93 atoms): 165 to 1,077 s each on 16 vCPUs (AMD EPYC, Intel Xeon).", "levels of the glass in the DFT code, once with HSE06 and twice with dielectric-dependent PBE0, 6 runs (93 atoms): 235 to 712 s each on 16 vCPUs (AMD EPYC, Intel Xeon).", "melt and quench of the insulator on the channel with PET-MAD, 10 runs (275 atoms): 973 to 1,968 s each on 16 vCPUs (AMD EPYC).", "r²SCAN relaxation of the stack in the DFT code, 10 runs (365 atoms): 552 to 1,121 s each on 16 vCPUs (AMD EPYC, Intel Xeon)."]}